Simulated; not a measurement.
{"material": "monolayer SnO on PdBi₂", "family": "contacts to monolayer semiconductors", "design": {"channel": "SnO", "contact": "PdBi2", "face": null}, "system": "monolayer SnO on PdBi₂", "channel": "SnO", "contact": "PdBi₂", "contact_structure": "β", "contact_face": "(001)", "method": "One unstrained sheet on a slab of the contact, relaxed in r²SCAN+rVV10 by our DFT code, with 0.1 eV of Gaussian smearing, from a structure that the learned potential PET-MAD had chosen and relaxed. The free sheet's HSE06 band edges, with spin–orbit shifts from r²SCAN in VASP, are placed by the electrostatic potential at the sheet's innermost atoms. The values are the cells' weighted mean.", "check_against_measurements": {"summary": "Against published spectra of 18 monolayers on clean conductors (such as those of Bruix et al.), hole barriers were 0.20 eV off (root mean square, and 0.64 at worst), and the change from one channel to another 0.13 eV off, while three monolayer transistors' electron barriers (Xing et al. and Liu et al.) were 0.16 to 0.63 eV under the calculated ones. The change from one contact to another is much less sure: in those spectra it was 0.23 eV off, no better than predicting no change (0.20), and in devices, mostly of thicker flakes that were calculated as one sheet, it was 0.34 eV off against 0.42, a gain that rests on one laboratory's series, with only 5 of 14 large calculated changes measured at half their size or more. One more measured contact gave no result, as its relaxation didn't settle. A later comparison, with one spectrum each of MoSSe, WSSe, PtTe₂, phosphorene, arsenene and PbI₂ (such as that of Sakano et al.), was worse: their hole barriers were 0.38 eV off (0.73 for phosphorene), and a change of channel 0.41 eV, against 0.73 for predicting none. Beyond those, only the dichalcogenides of Mo and W, PtSe₂, InSe and GaSe were compared. The other properties, the metallic compounds and most of the other contacts weren't.", "properties": {"electron barrier": {"bar": "missed, with an error of 0.23 eV in a change of contact in spectra, against 0.20 for predicting no change, though it met the bar in devices and, over all the spectra, for a change of channel", "least_change_taken_as_resolved": "0.45 eV"}, "hole barrier": {"bar": "missed, with an error of 0.23 eV in a change of contact in spectra, against 0.20 for predicting no change, though it met the bar in devices and, over all the spectra, for a change of channel", "least_change_taken_as_resolved": "0.45 eV"}}, "failed": {"a barrier's change between two contacts, against spectra": "an error in a change of 0.23 eV, against a bar of 0.40 and 0.20 for predicting no change, though it beat that against devices"}}, "limits": "This is an ideal, clean and static contact to an undoped sheet, unlike a metal that is evaporated straight onto one. The free sheet's edges are moved rigidly, which leaves out the contact's screening of the gap and the mixing of their states. Barriers read from transistors can be far lower. Only pure Fe, Co and Ni have spin, and no charge density wave is looked for, though a contact's free top layer can relax into one. The sheet can shift one thin slab's work function by up to about 0.3 eV.", "definitions": "The electron barrier is the sheet's conduction edge less the Fermi level, and the hole barrier the Fermi level less its valence edge. The spacing is between the two facing planes of atoms. The work of separation parts the two without letting either relax.", "free_sheet": {"structure": "litharge type", "lattice_A": [3.755, 3.755], "ionisation_energy_eV": 6.131, "electron_affinity_eV": 2.143}, "values": {"electron_barrier_eV": 1.502, "hole_barrier_eV": 2.486, "work_function_of_slab_underside_eV": 3.802, "vacuum_level_change_on_adding_sheet_eV": -0.115, "rigid_work_of_separation_J_per_m2": 0.258, "spacing_between_outer_planes_A": 3.739}, "cells": [{"contact_thickness": "2 layers", "contact_strains": [-0.0022, -0.0022], "area_A2": 56.4, "weight": 1, "values": {"electron_barrier_eV": 1.502, "hole_barrier_eV": 2.486, "work_function_of_slab_underside_eV": 3.802, "vacuum_level_change_on_adding_sheet_eV": -0.115, "rigid_work_of_separation_J_per_m2": 0.258, "spacing_between_outer_planes_A": 3.739}, "largest_force_eV_per_A": 0.006, "structure_from_learned_potential": {"cell_A": [[7.51, 0.0, 0.0], [0.0, 7.51, 0.0], [0.0, 0.0, 30.233]], "symbols": ["Sn", "Sn", "O", "O", "Sn", "Sn", "O", "O", "Sn", "Sn", "O", "O", "Sn", "Sn", "O", "O", "Bi", "Bi", "Bi", "Bi", "Bi", "Pd", "Pd", "Pd", "Pd", "Pd", "Bi", "Bi", "Bi", "Bi", "Bi", "Bi", "Bi", "Bi", "Bi", "Bi", "Pd", "Pd", "Pd", "Pd", "Pd", "Bi", "Bi", "Bi", "Bi", "Bi"], "positions_A": [[5.142, 4.872, 23.226], [7.022, 6.743, 20.887], [5.14, 6.753, 22.045], [7.027, 4.876, 22.061], [5.141, 8.633, 23.219], [7.04, 10.506, 20.883], [5.148, 10.51, 22.034], [7.027, 8.63, 22.054], [8.911, 4.874, 23.233], [10.77, 6.755, 20.869], [8.906, 6.752, 22.052], [10.779, 4.875, 22.041], [8.912, 8.631, 23.226], [10.783, 10.518, 20.864], [8.906, 10.509, 22.05], [10.779, 8.636, 22.027], [6.006, 3.013, 17.187], [3.009, 1.507, 17.219], [0.033, 0.007, 17.177], [4.514, 5.988, 17.22], [1.518, 4.519, 17.258], [6.79, 5.254, 15.45], [3.738, 3.743, 15.446], [0.776, 2.292, 15.446], [5.258, 0.729, 15.436], [2.3, 6.746, 15.449], [6.009, 3.004, 13.697], [3.009, 1.499, 13.681], [0.026, 0.01, 13.703], [4.526, 5.989, 13.682], [1.514, 4.52, 13.664], [5.257, 0.751, 10.504], [2.253, 6.759, 10.504], [6.759, 5.257, 10.504], [3.755, 3.755, 10.504], [0.751, 2.253, 10.504], [6.008, 3.004, 8.734], [3.004, 1.502, 8.734], [0.0, 0.0, 8.734], [4.506, 6.008, 8.734], [1.502, 4.506, 8.734], [5.257, 0.751, 7.0], [2.253, 6.759, 7.0], [6.759, 5.257, 7.0], [3.755, 3.755, 7.0], [0.751, 2.253, 7.0]]}, "structure_after_dft": {"cell_A": [[7.51, 0.0, 0.0], [0.0, 7.51, 0.0], [0.0, 0.0, 30.233]], "symbols": ["Sn", "Sn", "O", "O", "Sn", "Sn", "O", "O", "Sn", "Sn", "O", "O", "Sn", "Sn", "O", "O", "Bi", "Bi", "Bi", "Bi", "Bi", "Pd", "Pd", "Pd", "Pd", "Pd", "Bi", "Bi", "Bi", "Bi", "Bi", "Bi", "Bi", "Bi", "Bi", "Bi", "Pd", "Pd", "Pd", "Pd", "Pd", "Bi", "Bi", "Bi", "Bi", "Bi"], "positions_A": [[5.136, 4.89, 23.178], [7.014, 6.761, 20.837], [5.136, 6.768, 22.001], [7.018, 4.889, 22.01], [5.137, 8.646, 23.175], [7.026, 10.522, 20.835], [5.143, 10.524, 22.0], [7.018, 8.643, 22.004], [8.898, 4.89, 23.183], [10.763, 6.772, 20.827], [8.892, 6.767, 22.009], [10.771, 4.893, 22.002], [8.897, 8.647, 23.18], [10.775, 10.529, 20.824], [8.897, 10.524, 22.007], [10.771, 8.649, 22.001], [5.975, 2.981, 17.076], [2.989, 1.502, 17.103], [0.024, 0.015, 17.04], [4.527, 5.952, 17.111], [1.517, 4.541, 17.129], [6.772, 5.223, 15.334], [3.708, 3.744, 15.334], [0.777, 2.333, 15.332], [5.196, 0.705, 15.312], [2.331, 6.744, 15.338], [5.992, 2.983, 13.607], [2.992, 1.498, 13.58], [0.013, 0.012, 13.639], [4.528, 5.976, 13.576], [1.502, 4.53, 13.573], [5.257, 0.751, 10.634], [2.253, 6.759, 10.634], [6.759, 5.257, 10.634], [3.755, 3.755, 10.634], [0.751, 2.253, 10.634], [6.008, 3.004, 8.888], [3.004, 1.502, 8.888], [0.0, 0.0, 8.888], [4.506, 6.008, 8.888], [1.502, 4.506, 8.888], [5.257, 0.751, 7.14], [2.253, 6.759, 7.14], [6.759, 5.257, 7.14], [3.755, 3.755, 7.14], [0.751, 2.253, 7.14]]}}], "notes_on_the_results": {"notes": ["the contact's top layer has distorted, by up to 0.09 Å, as in a charge density wave that fits this cell or by the sheet's pull, while the slab's bottom was held flat, so the barriers and the step in the vacuum level include any change that this makes in the contact"]}, "run_times": ["starting structure from the learned potential PET-MAD (46 atoms): 28 s on 16 vCPUs (AMD EPYC).", "r²SCAN+rVV10 relaxation in our DFT code (46 atoms): 387 s on 16 vCPUs (AMD EPYC).", "r²SCAN+rVV10 single point in our DFT code (46 atoms): 191 s on 16 vCPUs (AMD EPYC).", "r²SCAN+rVV10 single points on the whole and its two parts in our DFT code (46 atoms): 99 s on 16 vCPUs (AMD EPYC)."]}